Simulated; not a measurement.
{"formula": "CsRb3Te2", "space_group": "P-4m2", "property": "relaxed structure and formation energy", "method": {"name": "r²SCAN+rVV10", "program": "dft"}, "notes": ["A learned potential took the relaxation's first steps, and DFT finished it. No distortion of lower symmetry was looked for, except any that an order of spins or orbitals brings, so the crystal may be unstable against one.", "The values with spin–orbit coupling rest on a further run, with no atom moved. All the others leave it out.", "The hull is built from a list of measured and predicted phases of these elements, in the same method. Most of those were relaxed by a learned potential and then loosely by DFT, which in a few left the potential's cell as it was.", "A label such as Rb1 counts that element's sites, in the structure's order.", "The formation energy is relative to bcc Cs, bcc Rb and trigonal Te.", "Our list of phases has no other structure of this formula, so none was compared.", "The gap in r²SCAN+rVV10 is typically 20 to 30% too narrow, by our tests.", "With spin–orbit coupling a gap in r²SCAN+rVV10 is usually too narrow, so it needn't be nearer the real one than the gap without."], "structure": {"cell": {"a": 6.068, "c": 8.581}, "sites": [["Cs", "1a", 0, 0, 0], ["Rb", "1b", 0.5, 0.5, 0], ["Rb", "1c", 0.5, 0.5, 0.5], ["Rb", "1d", 0, 0, 0.5], ["Te", "2g", 0, 0.5, 0.2578]], "relaxed_in": "r²SCAN+rVV10", "before_relaxation": {"source": "a calculated one from the Open Quantum Materials Database", "space_group": "P-4m2", "cell": {"a": 6.149, "c": 8.695}, "sites": [["Cs", "1a", 0, 0, 0], ["Rb", "1b", 0.5, 0.5, 0], ["Rb", "1c", 0.5, 0.5, 0.5], ["Rb", "1d", 0, 0, 0.5], ["Te", "2g", 0, 0.5, 0.2574]]}}, "values": {"formation_energy_eV_per_atom": -1.195, "energy_above_hull_meV_per_atom": 28, "cohesive_energy_eV_per_atom": 2.57, "band_gap_eV": 2.07, "gap_is_direct": false, "least_direct_gap_eV": 2.16, "density_g_per_cm3": 3.39, "volume_Å3_per_atom": 52.67, "magnetic_order": "none", "formation_energy_with_spin_orbit_eV_per_atom": -1.191, "band_gap_with_spin_orbit_eV": 1.94, "least_direct_gap_with_spin_orbit_eV": 1.98, "dimensions_of_bonding": 3, "is_polar": false, "nearest_neighbours_Å": {"Rb–Te": 3.68, "Cs–Te": 3.75}, "neighbours": {"Cs": "4 Te at 3.75 Å [CsTe₄ tetrahedron]", "Rb1": "4 Te at 3.75 Å [RbTe₄ tetrahedron]", "Rb2": "4 Te at 3.68 Å [RbTe₄ tetrahedron]", "Rb3": "4 Te at 3.68 Å [RbTe₄ tetrahedron]", "Te": "6 Rb (4 at 3.68 and 2 at 3.75 Å) and 2 Cs at 3.75 Å [TeRb₆Cs₂ cube]"}, "lowest_mixture_of_other_formulas": [{"formula": "Rb2Te", "space_group": "Pnma", "share_of_atoms": 0.5, "formation_energy_eV_per_atom": -1.198, "structure_is_from": "the Materials Project"}, {"formula": "CsRbTe", "space_group": "Pnma", "share_of_atoms": 0.5, "formation_energy_eV_per_atom": -1.248, "structure_is_from": "Alexandria"}], "energy_above_that_mixture_meV_per_atom": 28}, "notes_on_the_results": {"notes": ["The relaxed crystal is itself among the listed phases, one from OQMD.", "No moments survive from a start with parallel spins.", "The band gap is indirect, from M to Γ. The least direct gap lies at Γ."], "on_the_method": {"known_error": "On compounds with a large volume per atom in our tests, it missed measured formation enthalpies by 0.06 eV per atom and volumes by 1.7% on average. Its competing phases and elements may have used any of our builds. Put on one zero, their energies agreed within 0.13 meV per atom in nine of ten, but about one magnetic run in fifty ended in another state."}}, "run_times": {"relaxation_and_ground_state": ["The learned potential PET-MAD, first guess at the structure, which DFT may not use (6 atoms): 12 s on 4 vCPUs (AMD EPYC).", "r²SCAN+rVV10 single point, 2 runs (6 atoms, 36 k-points): 12 s (spin-polarised) and 12 s on 4 vCPUs (Intel Xeon).", "r²SCAN+rVV10 relaxation, 2 runs (6 atoms): 13 s (36 k-points, 6 steps) and 17 s (108 k-points, 2 steps) on 4 vCPUs.", "r²SCAN+rVV10 single point with band energies, 2 runs (6 atoms, 36 k-points): 16 s (bands at 22 k-points) and 32 s (bands at 64 k-points) on 4 vCPUs (Intel Xeon).", "r²SCAN+rVV10+SOC single point with band energies, 2 runs (6 atoms, 36 k-points): 13 s (with a search for the band edges over many further k-points) and 18 s (bands at 10 k-points) on 16 vCPUs (Intel Xeon).", "Together these used 16 vCPU-minutes."]}}